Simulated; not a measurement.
{"formula": "LuPS4", "space_group": "P2_1/c", "property": "effective masses", "method": {"name": "r²SCAN+rVV10 without spin–orbit coupling or phonons, as the bare bands' conductivity masses, averaged over each edge's carriers at 300 K", "program": "The DFT code and BoltzTraP2 26.3.1", "known_error": "In our tests against HSE06 with spin–orbit coupling, r²SCAN's mean masses were 8% off for the electrons of 12 semiconductors and 13% off for the holes of nine, which were mostly too light."}, "notes": ["The layers lie in the bc plane.", "A carrier's mass is the harmonic mean over directions.", "The distance to the next band is the least at one k-point, among the states within 0.1 eV of the edge.", "The remaining notes are on the crystal's structure and ground state.", "The gap in r²SCAN+rVV10 is typically 20 to 30% too narrow, by our tests."], "structure": {"cell": {"a": 8.128, "b": 6.43, "c": 12.464, "beta": 122.48}, "sites": [["Lu", "4e", 0.0608, 0.1761, 0.1662], ["P", "4e", 0.2009, 0.2272, 0.4661], ["S", "4e", 0.0871, 0.7332, 0.5894], ["S", "4e", 0.2346, 0.5439, 0.8917], ["S", "4e", 0.2547, 0.0522, 0.8696], ["S", "4e", 0.3738, 0.2458, 0.6556]], "relaxed_in": "r²SCAN+rVV10", "starting_structure": "a measured one from the Crystallography Open Database"}, "values": {"electron_mass_mₑ": 1.0, "electron_masses_by_direction_mₑ": {"at 15° from c": 0.85, "along b": 0.87, "at 15° from the normal to the bc plane": 1.9}, "electron_mass_within_layers_mₑ": 0.87, "electron_density_of_states_mass_mₑ": 1.0, "effective_density_of_conduction_states_at_300_K_per_cm3": 2.6e+19, "conduction_bottom_at": "Γ", "distance_to_the_next_conduction_band_eV": 0.19, "hole_mass_mₑ": 1.6, "hole_masses_by_direction_mₑ": {"along b": 1.1, "at 16° from c": 1.2, "at 16° from the normal to the bc plane": 7.5}, "hole_mass_within_layers_mₑ": 1.2, "hole_density_of_states_mass_mₑ": 2.2, "effective_density_of_valence_states_at_300_K_per_cm3": 8.3e+19, "valence_top_at": "Γ", "distance_to_the_next_valence_band_eV": 0.12}, "ground_state": {"method": "r²SCAN+rVV10", "program": "dft", "energy_above_hull_meV_per_atom": 0, "magnetic_order": "none"}, "run_times": {"this_property": ["r²SCAN+rVV10 single point with band energies, 6 runs (24 atoms, 18 k-points): from 13 s (bands at 33 k-points) to 70 s (bands at 320 k-points) on 16 vCPUs, summing to 4.0 min.", "BoltzTraP2, band interpolation and Boltzmann transport (24 atoms, 7 bands, 475 irreducible k-points): 14 s on 4 vCPUs (AMD EPYC).", "Together these used 64 vCPU-minutes."]}}